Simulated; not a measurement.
{"formula": "Cs2Zr(IO3)6", "space_group": "R-3", "property": "orbital make-up of the electronic states", "method": {"name": "r²SCAN, with Löwdin's projections of the states", "program": "our DFT code", "known_error": "In our tests on 61 crystals, our DFT code and VASP agreed within 0.05 eV on a centre and 1 point on a share nine times in ten, but another choice of orbitals often changes a share by 10 to 60% of itself, and typically moves a centre by 0.1 eV, or by 0.3 for an early metal's d and 0.7 for a metal's p."}, "notes": ["Our DFT code projects the states on free atoms' orbitals, made orthogonal by Löwdin's method, and our own script averages over energy, so counts and shares are approximate.", "A shell's centre is the mean energy of the middle 80% of its filled states, over all its element's atoms, and its marks are the means around their 10% and 90% points. Its count includes its share of the bonds, so a formally empty shell has one too.", "What a shell has below the lowest energy that is counted, as in the 2s bands of N, O and F, is left out, so its count can be short.", "Energies are from the valence-band top, and states are counted down to −12 eV, or −17 for Cs 5p. A shell may have gaps between its marks, so its centre is a mean and needn't be a level. Weight in a distant band can pull a mark far out, and the centre too.", "The shares of the highest filled and the lowest empty state are means over any states that are degenerate with them. Those within 0.3 eV can differ, since a flatter band nearby can outweigh that state.", "The rest of the states lies in shells that aren't named, such as most elements' outer s, or in no orbital, as between the atoms. Most metals' empty p shells aren't projected on, so their neighbours' counts and shares take in part of that weight.", "The empty d shell of Cs isn't projected on, so the other atoms' shares take in part of that weight.", "These states are calculated without spin–orbit coupling, which would split Cs 5p and I 5p.", "The remaining notes are on the crystal's structure and ground state.", "The gap in r²SCAN is typically 20 to 30% too narrow, by our tests."], "structure": {"cell": {"a": 11.858, "c": 11.83}, "sites": [["Cs", "6c", 0, 0, 0.3377], ["Zr", "3a", 0, 0, 0], ["I", "18f", 0.0187, 0.398, 0.7788], ["O", "18f", 0.0371, 0.1537, 0.1076], ["O", "18f", 0.0362, 0.5793, 0.3574], ["O", "18f", 0.0601, 0.5416, 0.1297]], "relaxed_in": "r²SCAN", "starting_structure": "a measured one from the Crystallography Open Database"}, "values": {"filled_shells": {"Cs 5p": {"electrons_per_atom": 6.0, "centre_eV": -5.53, "lower_mark_eV": -6.1, "upper_mark_eV": -4.2}, "Zr 4d": {"electrons_per_atom": 1.8, "centre_eV": -3.66, "lower_mark_eV": -7.1, "upper_mark_eV": -1.4}, "I 5p": {"electrons_per_atom": 2.2, "centre_eV": -4.9, "lower_mark_eV": -7.2, "upper_mark_eV": -2.2}, "O 2p": {"electrons_per_atom": 4.9, "centre_eV": -2.14, "lower_mark_eV": -5.5, "upper_mark_eV": -0.5}}, "shares_within_0.3_eV_of_the_valence_band_top_percent": {"O 2p": 85, "I 5p": 5, "the rest": 10}, "shares_within_0.3_eV_of_the_conduction_band_bottom_percent": {"I 5p": 49, "O 2p": 24, "Zr 4d": 14, "the rest": 14}, "shares_of_the_highest_filled_state_percent": {"O 2p": 82, "I 5p": 6, "the rest": 12}, "shares_of_the_lowest_empty_state_percent": {"I 5p": 53, "O 2p": 28, "Zr 4d": 2, "the rest": 17}}, "ground_state": {"method": "r²SCAN", "program": "our DFT code", "energy_above_hull_meV_per_atom": 0, "magnetic_order": "none"}, "notes_on_the_results": {"notes": ["The highest energy at which Cs 5p holds most of the states is −5.54 eV, with no empty range between that and the next filled states."]}, "run_times": {"this_property": ["Our DFT code, r²SCAN single point with density of states (27 atoms, 4×4×4 k-mesh, 7×7×7 k-mesh for the density of states): 42 s on 16 vCPUs (AMD EPYC)."]}}